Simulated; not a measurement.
{"what": "Modifying a surface, as before an etch: added Br, on bare Ag(111)", "coverage": "3 Br atoms in the cell, which is 3.5 per nm², or 1/4 for each (1×1) cell of the unreconstructed face", "series": "The coverage changes, through 1, 3, 4, 6, 9 and 12 in the cell.", "method": "Plane-wave PAW DFT in our DFT code, with a smooth cutoff centred on 570 eV, a shifted 4×4 mesh, a dipole correction, and Gaussian smearing of 0.2 eV, extrapolated to zero. Slabs and gases were relaxed in r²SCAN+rVV10. RPBE and rev-vdW-DF2 are single points on the r²SCAN+rVV10 structures and lattice, and of those only rev-vdW-DF2 has dispersion. The cell keeps the untreated lattice, so a modified layer can be strained. Energies have no zero-point, thermal or spin–orbit terms, and none is a barrier. Each slab's energy had a search for lower electronic states, spin-polarised ones included. Each gas is the lowest of a few shapes, in each functional's own lowest spin, which needn't be the measured ground state.", "starting_surface": "Ag₆₀, over 86.3 Å². The slab was cut from the bulk crystal, with 5 atomic layers. The lowest 2 are held at the bulk's places.", "search": "Basin hopping with short anneals, on the learned potentials PET-MAD-XS and PET-MAD-S (1.6), which have no spin, tried 10,719 structures, with the added atoms on the surface, in its bonds and beneath it. The lowest structures with other added elements were also tried here, first on a learned potential. The surface's own atoms could move, but none was added or lost. A structure didn't count if a molecule had come off, if two like added atoms had bonded, if one lay among the held atoms, or if it stood over 6 Å above the starting top. DFT calculated 13 of them and relaxed 11, with PET-MAD-S choosing the optimiser's steps. DFT ranked them without spin, apart from the few that had a search for lower states. The lowest in this cell needn't be the real surface's form, nor one that it can reach.", "known_errors": "This kind's check against measurements passed for structures, and missed for energies and levels. In r²SCAN+rVV10, 25 bond lengths of adatoms on metals, Si and Ge were off by a mean 1.3% (0.03 Å), and the commonest site was right in all 30 layers, though for I on Ni(100) the lowest structure was a rebuilt one, and not the measured overlayer. It overbound H, O, Cl and I on metals by a mean 12% of the bond to the free atom (0.41 eV in 14 cases, against a mark of 8%), and by 28% in the four with a halogen. On those 14, rev-vdW-DF2 erred by 12% and RPBE by 5%. They take the lowest calculated coverage, which can be below the measured one. In r²SCAN+rVV10, eight changes of a work function, ionisation energy or electron affinity were off by a mean 38% (0.51 eV, against a mark of 25%), and 11 of 12 measured signs were right. The largest error was 87% (2.6 eV), for O on diamond, where the search found a rebuilt layer that the real surface needn't have. Against nine measured enthalpies of reactions among main-group gases, the bare electronic energies were off by a mean 2% (0.16 eV) in r²SCAN+rVV10, 8% in RPBE, 5% in rev-vdW-DF2 and 2% in HSE06. Against four of tungsten's fluorides, which also lack spin–orbit coupling, r²SCAN+rVV10 overbound by a mean 7% (0.9 eV). Removal energies haven't been checked against measurements, and aren't etch rates. They can jump by several eV between coverages, with how well the hole heals. Of about 1,600 whose remaining atoms another calculation also reached, a fifth were over 10% lower with the rest in its lowest known form. RPBE's removal energies can be far below the others'. In one test each on Si, TiN and HfO₂, relaxing the slabs in RPBE at its own volume raised them by 1, 5 and 19% (up to 0.65 eV), which closed under a fifth of that difference. A second search, twice as hard and from another seed, ended over 0.05 eV a cell above or below the first in 3 of 78 plain overlayers, and in 33 of 76 rebuilt layers. Those 33 differed by a median 3% of the mean reaction energy (0.04 eV), and four by over 10%. On the same structures and one k-point, VASP differed from our DFT code by a mean 0.7% in both 173 reaction energies (0.01 eV) and 100 removal energies (0.03 eV). ", "lowest_structure_in_r²SCAN+rVV10": "The added atoms lie on the surface, and break none of its back bonds.", "reaction_energies_eV (negative is downhill)": [{"reaction": "1/2 Br₂(g) → Br(surface)", "mean_from_the_starting_surface": {"r²SCAN+rVV10": -1.97, "RPBE": -1.17, "rev-vdW-DF2": -1.62}, "methods_on_its_sign": "they agree", "mean_from_1_to_3_in_the_cell": {"r²SCAN+rVV10": -1.97, "RPBE": -1.21, "rev-vdW-DF2": -1.64}}, {"reaction": "Br(g) → Br(surface)", "mean_from_the_starting_surface": {"r²SCAN+rVV10": -3.14, "RPBE": -2.28, "rev-vdW-DF2": -2.86}, "methods_on_its_sign": "they agree"}, {"reaction": "HBr(g) → Br(surface) + 1/2 H₂(g)", "mean_from_the_starting_surface": {"r²SCAN+rVV10": -1.45, "RPBE": -0.69, "rev-vdW-DF2": -1.18}, "methods_on_its_sign": "they agree"}], "taking_off_an_atom": {"about": "The energy to take one atom of the surface into the gas, alone or with ligands from within 5 Å. PET-MAD-S ranked up to 12 unlike atoms that have enough within that reach, mostly with only their own and the nearest others, and DFT relaxed what the easiest of those left behind. That had no further search, so each value is an upper bound on its reaction's energy in this cell. A lone atom was taken from a modified site. Bonds and moves are net changes, since a like atom can drop into the hole. Only these products were tried.", "from_this_surface": [{"leaves_as": "Ag(g)", "its_unpaired_electrons_in_r²SCAN+rVV10": 1, "energy_eV": {"r²SCAN+rVV10": 3.53, "RPBE": 2.24, "rev-vdW-DF2": 3.1}, "methods_on_the_sign": "they agree", "bonds_cut": {"Ag–Ag": 9, "Ag–Br": 1}, "net_bonds_gained_by_the_rest": {"Ag–Br": 1}, "atoms_tried": 2, "largest_move_of_the_rest_Å": 1.61}, {"leaves_as": "AgBr(g)", "its_unpaired_electrons_in_r²SCAN+rVV10": 0, "energy_eV": {"r²SCAN+rVV10": 3.83, "RPBE": 1.89, "rev-vdW-DF2": 3.23}, "methods_on_the_sign": "they agree", "bonds_cut": {"Ag–Ag": 9, "Ag–Br": 2}, "its_ligands": "It had 1 of its 1 ligand already.", "atoms_tried": 6, "largest_move_of_the_rest_Å": 0.14}], "from_the_starting_surface": [{"leaves_as": "Ag(g)", "its_unpaired_electrons_in_r²SCAN+rVV10": 1, "energy_eV": {"r²SCAN+rVV10": 3.88, "RPBE": 2.57, "rev-vdW-DF2": 3.41}, "methods_on_the_sign": "they agree", "bonds_cut": {"Ag–Ag": 9}, "atoms_tried": 1, "largest_move_of_the_rest_Å": 0.06}]}, "the_modified_layer": {"about": "All in r²SCAN+rVV10, as means over each group. For the surface's own atoms, two numbers are the values before and after the modification. Bonds are judged by distance. A back bond joins two of the starting surface's atoms, other than H and terminal groups, and counts as broken once it's 25% longer or another atom has gone into it. ICOHP (more negative for a stronger covalent bond, and not a bond energy) and the bond order ICOBI come from our DFT code's own, still provisional projection, and compare only between bonds of the same elements. Bader's charges are left out where their basins are in doubt. Löwdin's depend on the projection, and show only trends.", "added_atoms": [{"atoms": "2 Br, bonded to 3 Ag, in an fcc hollow", "height_over_those_Å": 2.13, "Bader_charge_e": -0.44, "Löwdin_charge_e": -0.47, "Br–Ag": {"length_Å": 2.731, "ICOHP_eV": -0.92, "ICOBI": 0.16}}, {"atoms": "1 Br, bonded to 3 Ag, in an hcp hollow", "height_over_those_Å": 2.14, "Bader_charge_e": -0.44, "Löwdin_charge_e": -0.48, "Br–Ag": {"length_Å": 2.733, "ICOHP_eV": -0.92, "ICOBI": 0.16}}], "lowest_and_highest_added_atom_over_the_starting_top_Å": [2.12, 2.14], "mean_distance_to_the_nearest_like_added_atom_Å": {"Br": 4.39}, "the_surface's_atoms": [{"atoms": "9 Ag, bonded to 1 Br of the added atoms", "rise_Å": 0.0, "Bader_charge_e": [-0.02, 0.12], "change_of_Löwdin_charge_e": 0.15, "back_bonds_an_atom": {"before": 9.0, "kept": 9.0}, "kept_back_bonds": {"to": "Ag", "length_Å": [2.881, 2.885], "ICOHP_eV": [-0.62, -0.59], "ICOBI": [0.099, 0.092]}}], "broken_back_bonds_in_the_cell": 0}, "levels_eV": {"work_function_before_and_after": {"r²SCAN+rVV10": [4.5, 5.33], "RPBE": [4.26, 5.09], "rev-vdW-DF2": [4.74, 5.43]}, "its_change": {"r²SCAN+rVV10": 0.82, "RPBE": 0.83, "rev-vdW-DF2": 0.69}}, "other_structures": {"others_that_r²SCAN+rVV10_relaxed_to_within_0.01_to_0.2_eV_a_cell": 7, "some_with_other_sites_or_bonds (which needn't be the next lowest)": [{"r²SCAN+rVV10_energy_above_this_one_eV_a_cell": 0.0, "added_atoms": "3 Br bonded to 3 Ag, in an fcc hollow. Broken bonds of the surface's own: 0."}, {"r²SCAN+rVV10_energy_above_this_one_eV_a_cell": 0.01, "added_atoms": "2 Br bonded to 3 Ag, in an hcp hollow; 1 Br bonded to 3 Ag, in an fcc hollow. Broken bonds of the surface's own: 0."}, {"r²SCAN+rVV10_energy_above_this_one_eV_a_cell": 0.07, "added_atoms": "3 Br bonded to 3 Ag. Broken bonds of the surface's own: 21. New ones: 21."}]}, "structure": {"about": "Relaxed in r²SCAN+rVV10, in Cartesian Å, and without its 36 deepest atoms.", "cell": [[9.985, 0.0, 0.0], [-4.993, 8.648, 0.0], [0.0, 0.0, 29.0]], "added": ["Br 0.81 1.41 13.53", "Br 7.48 4.28 13.52", "Br -0.04 8.62 13.52"], "others": ["Ag 1.68 2.90 11.40", "Ag 6.60 5.77 11.40", "Ag 1.70 8.60 11.40", "Ag -0.78 4.31 11.40", "Ag 4.12 1.47 11.40", "Ag 9.11 1.41 11.39", "Ag -3.33 8.59 11.39", "Ag 6.61 2.83 11.38", "Ag -0.85 7.15 11.38", "Ag 4.14 7.16 11.36", "Ag 1.68 5.75 11.35", "Ag 4.14 4.33 11.35", "Ag 5.83 7.18 9.07", "Ag 3.30 8.64 9.07", "Ag 5.81 1.43 9.06", "Ag -1.67 5.74 9.06", "Ag 0.80 4.29 9.06", "Ag 3.31 2.84 9.06", "Ag 8.31 2.85 9.06", "Ag -1.68 8.63 9.06", "Ag 0.82 1.42 9.04", "Ag 5.82 4.30 9.03", "Ag 0.81 7.19 9.03", "Ag 3.32 5.75 9.01"]}, "run_times": ["r²SCAN+rVV10 relaxation of the starting surface in our DFT code, with other functionals' single points (60 atoms): 1,035 s on 16 vCPUs (AMD EPYC).", "r²SCAN+rVV10 relaxations of a gas in our DFT code, with other functionals' single points, 6 runs (1 to 2 atoms): 29 to 625 s each on 8 vCPUs (AMD EPYC).", "relaxations with the treatment undone, on the learned potential PET-MAD-S (1.6): 23 s on 32 vCPUs (AMD EPYC 9755).", "r²SCAN+rVV10 relaxations of the surfaces that products leave behind, in our DFT code, with other functionals' single points, 2 runs (59 to 62 atoms): 558 to 2,210 s each on 32 vCPUs (AMD EPYC, Intel Xeon 6975P-C).", "basin hopping on the learned potentials PET-MAD-XS and PET-MAD-S (1.6), 2 runs (63 atoms): 637 to 715 s each on 16 vCPUs (AMD EPYC).", "r²SCAN+rVV10 relaxations of a coverage's candidates in our DFT code, with other functionals' single points, 2 runs (63 atoms): 858 to 4,789 s each on 32 vCPUs (AMD EPYC).", "relaxations with a learned potential, and not DFT, 2 runs (63 atoms): 1 s each on one shared H100."]}